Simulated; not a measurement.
{"material": "amorphous In₇₂Hf₂₈ oxide", "nominal_atomic_percent": {"Hf": 10.61, "In": 27.27, "O": 62.12}, "how_its_cells_were_made": "The learned potential PET-MAD-S 1.6 cooled 6 melts of about 102 atoms (starting temperature 4200 to 4500 K) at 92 to 98 K/ps, with its pressure corrected to DFT's, to 45% of their starting temperature, and then to 300 K in a few ps. VASP, in r²SCAN+rVV10 without spin, then relaxed each glass's atoms and volume at 0 K. Springs kept the hot anions from pairing. So fast a quench leaves more disorder than a real glass has, and the composition may really crystallise or unmix.", "cell": "Number 2 of 6. One cell's values scatter about the glass's.", "atoms_in_the_cell": {"Hf": 11, "In": 28, "O": 64}, "structure": {"method": "A learned potential's quench, last relaxed in r²SCAN+rVV10 by our DFT code.", "cubic_cell_side_angstrom": 10.932, "positions_angstrom": {"Hf": [[6.83, 5.19, 0.96], [4.47, 2.67, 1.27], [4.64, 10.49, 6.89], [7.12, 1.29, 8.06], [9.49, 10.68, 9.52], [3.72, 6.07, 0.47], [6.4, 7.7, 3.26], [10.23, 1.88, 4.68], [8.46, 6.44, 8.43], [1.26, 0.93, 1.24], [1.52, 4.25, 1.98]], "In": [[5.77, 6.87, 6.45], [10.79, 5.33, 10.37], [1.02, 8.58, 10.51], [3.91, 0.12, 10.02], [4.18, 3.07, 6.51], [8.75, 7.79, 0.64], [8.3, 10.21, 5.87], [3.32, 9.19, 1.94], [4.62, 4.78, 3.86], [6.9, 2.12, 3.61], [8.95, 7.18, 5.24], [0.87, 10.14, 4.36], [9.35, 4.75, 2.9], [1.02, 4.76, 5.07], [1.12, 0.36, 7.22], [2.95, 7.66, 5.22], [1.68, 2.94, 9.56], [6.27, 8.69, 9.65], [6.15, 10.65, 1.5], [9.97, 3.47, 7.86], [9.15, 2.2, 0.53], [0.46, 7.32, 2.8], [9.17, 10.38, 2.58], [0.49, 8.11, 7.42], [2.58, 5.73, 8.1], [7.58, 4.22, 5.96], [3.1, 1.55, 4.02], [5.26, 4.51, 8.82]], "O": [[6.03, 3.82, 2.4], [1.58, 6.45, 6.29], [5.61, 10.57, 8.71], [10.62, 8.58, 1.25], [2.86, 1.81, 10.83], [8.36, 1.51, 9.69], [8.45, 4.0, 1.16], [2.47, 2.43, 2.2], [7.27, 6.63, 10.41], [6.92, 7.82, 7.93], [3.02, 3.66, 4.81], [5.3, 4.21, 10.89], [8.44, 10.62, 7.88], [5.15, 9.3, 2.92], [9.42, 7.98, 7.1], [7.39, 8.61, 4.85], [8.31, 2.48, 6.95], [4.45, 8.57, 6.39], [2.04, 8.48, 3.57], [0.34, 2.87, 0.56], [5.0, 1.43, 2.86], [7.09, 6.08, 4.9], [1.84, 5.73, 3.38], [8.4, 0.69, 4.28], [7.82, 1.03, 1.79], [10.8, 5.62, 1.5], [8.57, 3.32, 4.22], [4.9, 9.38, 0.16], [6.44, 0.28, 6.34], [0.23, 9.78, 8.83], [2.15, 10.24, 0.25], [5.41, 6.59, 1.62], [3.22, 3.67, 8.34], [0.21, 1.71, 8.6], [0.73, 4.61, 8.61], [8.15, 9.44, 10.35], [10.28, 0.14, 5.91], [5.81, 3.4, 5.1], [1.36, 1.17, 5.13], [3.96, 1.08, 5.81], [2.37, 10.89, 2.75], [9.05, 4.59, 9.41], [10.11, 8.9, 3.93], [0.17, 3.46, 3.36], [2.05, 4.89, 0.02], [7.59, 9.06, 2.03], [1.66, 9.35, 6.19], [1.69, 7.41, 8.94], [10.8, 0.76, 2.94], [9.19, 5.41, 6.79], [3.62, 4.58, 1.94], [9.94, 7.18, 9.83], [4.24, 6.28, 9.5], [10.34, 0.35, 0.41], [10.92, 3.26, 6.02], [5.6, 2.58, 8.03], [3.04, 0.12, 8.13], [4.27, 5.44, 6.76], [7.96, 6.45, 2.3], [10.3, 6.08, 4.22], [2.48, 7.55, 0.93], [6.83, 5.24, 7.74], [5.38, 1.22, 0.21], [4.69, 6.84, 4.27]]}}, "density": {"method": "The volume that VASP's r²SCAN+rVV10 gave after the learned potential's quench.", "known_error": "It was 4% from the measured density (root mean square) in 45 oxide glasses and dense films.", "g_per_cm3": 7.88}, "thermal_conductivity": {"method": "Calculated by the harmonic theory of Allen and Feldman, in r²SCAN+rVV10 without spin, by our plane-wave PAW DFT code. That relaxed the cell's atoms again at its volume, to 0.003 eV/Å, and found its force constants by perturbation theory, at 500 eV and Γ. They were interpolated to 4×4×4 wavevectors, with the long-ranged forces of the Born charges. A mode's diffusivity sums its couplings to the others by the heat flux, and we gave that sum's delta function a Gaussian's standard deviation of 1 meV, which is four spacings of the lower half of the modes. The modes have Bose–Einstein statistics, and the structure is frozen at every temperature. Anharmonicity, the long free paths of sound waves, any electrons' heat and a film's interfaces are left out.", "known_error": "It usually reads low, and it failed its check on films. For about 55 bulk oxide glasses at room temperature, it gave a median 0.8 of the measured value, and 0.65 to 1.1 for eight in ten. About a quarter of those were measured as diffusivities, which we multiplied by our own heat capacities. For 19 oxide and nitride films the median was 0.8 too, but that range was 0.5 to 1.6, and it predicted the changes between one laboratory's films no better than assuming none. In–Zn and In–Ga–Zn oxides read 0.45 to 0.75, and no oxide of Hf or Zr could be checked. Other temperatures are nearly unchecked, and the cold values can be much lower still, as Si₃N₄'s was at 100 K.", "at_300_k_w_per_m_k": 0.874, "along_x_y_and_z_at_300_k_w_per_m_k": [0.917, 0.838, 0.868], "by_temperature_w_per_m_k": {"100 K": 0.454, "150 K": 0.619, "200 K": 0.737, "250 K": 0.819, "300 K": 0.874, "400 K": 0.941, "500 K": 0.977, "600 K": 0.998}}, "dielectric_response": {"method": "Perturbation theory in r²SCAN+rVV10 by our DFT code, on a shifted 2×2×2 mesh, with the ions' part from the harmonic modes at Γ. One soft mode can dominate that part in a cell.", "known_error": "These weren't themselves checked against measurements. In 356 oxide cells both constants were a median 2% above those of a method in VASP, whose static constant erred by about 25% against measured oxides. That one was 1.6 to 1.8 times too high for five of nine films with much La or Zr, and only 0.4 to 0.6 of the four highest measured constants, those of Nb₂O₅, SrTa₂O₆, LaLuO₃ and a bismuth borate.", "electronic_dielectric_constant": 4.43, "static_dielectric_constant": 18.5, "mean_born_charges_e": {"Hf": 4.87, "In": 3.35, "O": -2.3}}, "run_times": ["r²SCAN+rVV10 relaxation, perturbation theory with a field and Allen–Feldman sums in our DFT code (103 atoms): 729 s on 16 vCPUs (AMD EPYC)."]}